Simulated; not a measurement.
{"formula": "AgBiIn4S8", "space_group": "R3m", "property": "Raman spectrum", "method": {"name": "harmonic modes at Γ, from force constants, Born charges and Raman tensors by perturbation theory in r²SCAN, with Placzek's formula for a powder's areas at 532 nm and 300 K, off resonance", "program": "The DFT code, with our own scripts for the modes, their symmetries and their areas", "known_error": "In our tests on 40 insulators, half of 110 measured Raman lines were met within 1.4%, and nine in ten within 7%."}, "notes": ["Strongest means of largest area. Widths aren't calculated, and a narrow line may stand taller.", "Only a few kinds of bond are examined in naming a mode's motion, so it may also stretch others.", "Polar modes are given at their transverse frequencies, with only the Raman area that is scattered within about 15 cm⁻¹ of those. Their longitudinal and oblique waves scatter at other frequencies, and are left out of the lines, the total and the shares.", "The vibrations are calculated without spin–orbit coupling, which can shift them with such heavy atoms.", "The remaining notes are on the crystal's structure and ground state.", "r²SCAN puts Cu's and Ag's filled d levels too high, so such a compound's gap is typically 0.6 to 1.1 eV too narrow, and can close."], "caution": "Some of these results are doubtful; see the notes after them.", "structure": {"cell": {"a": 7.782, "c": 19.203}, "sites": [["Ag", "3a", 0, 0, 0], ["Bi", "3a", 0, 0, 0.3663], ["In", "3a", 0, 0, 0.7494], ["In", "9b", 0.1595, 0.8405, 0.2069], ["S", "3a", 0, 0, 0.1308], ["S", "3a", 0, 0, 0.6152], ["S", "9b", 0.1611, 0.8389, 0.4648], ["S", "9b", 0.1732, 0.8268, 0.9487]], "relaxed_in": "r²SCAN", "starting_structure": "a calculated one from the Alexandria database"}, "values": {"lines_allowed_by_symmetry": 23, "strongest_line_cm-1": null, "strongest_line_percent_of_area": null, "strongest_line_efficiency_1e-9_per_cm_per_sr": null, "total_efficiency_1e-9_per_cm_per_sr": null, "lines": [{"frequency_cm-1": 40, "symmetry": "E", "area_percent_of_strongest": null, "kinetic_energy_and_motion": "In 48%, Bi 39%"}, {"frequency_cm-1": 60, "symmetry": "A1", "area_percent_of_strongest": null, "kinetic_energy_and_motion": "Ag 39%, Bi 36%, In 16%"}, {"frequency_cm-1": 64, "symmetry": "E", "area_percent_of_strongest": null, "kinetic_energy_and_motion": "Ag 60%, In 31%"}, {"frequency_cm-1": 74, "symmetry": "E", "area_percent_of_strongest": null, "kinetic_energy_and_motion": "In 72%, Bi 20%"}, {"frequency_cm-1": 83, "symmetry": "A1", "area_percent_of_strongest": null, "kinetic_energy_and_motion": "In 48%, Ag 36%"}, {"frequency_cm-1": 88, "symmetry": "E", "area_percent_of_strongest": null, "kinetic_energy_and_motion": "In 70%, Ag 18%"}, {"frequency_cm-1": 146, "symmetry": "E", "area_percent_of_strongest": null, "kinetic_energy_and_motion": "In 66%, S 19%"}, {"frequency_cm-1": 148, "symmetry": "A1", "area_percent_of_strongest": null, "kinetic_energy_and_motion": "In 65%"}, {"frequency_cm-1": 163, "symmetry": "A1", "area_percent_of_strongest": null, "kinetic_energy_and_motion": "S 69%, In 21%"}, {"frequency_cm-1": 168, "symmetry": "E", "area_percent_of_strongest": null, "kinetic_energy_and_motion": "S 95%; stretches In–S"}, {"frequency_cm-1": 171, "symmetry": "A1", "area_percent_of_strongest": null, "kinetic_energy_and_motion": "In 74%"}, {"frequency_cm-1": 189, "symmetry": "E", "area_percent_of_strongest": null, "kinetic_energy_and_motion": "S 88%"}, {"frequency_cm-1": 200, "symmetry": "E", "area_percent_of_strongest": null, "kinetic_energy_and_motion": "S 77%, In 21%; stretches In–S"}, {"frequency_cm-1": 209, "symmetry": "E", "area_percent_of_strongest": null, "kinetic_energy_and_motion": "S 87%; stretches In–S"}, {"frequency_cm-1": 218, "symmetry": "A1", "area_percent_of_strongest": null, "kinetic_energy_and_motion": "S 85%; stretches In–S"}, {"frequency_cm-1": 247, "symmetry": "E", "area_percent_of_strongest": null, "kinetic_energy_and_motion": "S 93%; stretches In–S"}, {"frequency_cm-1": 263, "symmetry": "E", "area_percent_of_strongest": null, "kinetic_energy_and_motion": "S 94%"}, {"frequency_cm-1": 264, "symmetry": "A1", "area_percent_of_strongest": null, "kinetic_energy_and_motion": "S 92%; stretches In–S"}, {"frequency_cm-1": 286, "symmetry": "E", "area_percent_of_strongest": null, "kinetic_energy_and_motion": "S 90%; stretches In–S"}, {"frequency_cm-1": 302, "symmetry": "E", "area_percent_of_strongest": null, "kinetic_energy_and_motion": "S 91%; stretches Ag–S and In–S"}, {"frequency_cm-1": 302, "symmetry": "A1", "area_percent_of_strongest": null, "kinetic_energy_and_motion": "S 91%; stretches Ag–S and In–S"}, {"frequency_cm-1": 326, "symmetry": "A1", "area_percent_of_strongest": null, "kinetic_energy_and_motion": "S 97%; stretches In–S"}, {"frequency_cm-1": 342, "symmetry": "A1", "area_percent_of_strongest": null, "kinetic_energy_and_motion": "S 98%; stretches In–S and Ag–S"}], "optical_modes_by_where_symmetry_allows_them": {"Raman and infrared": "10A1 + 13E", "neither Raman nor infrared": "3A2"}, "mean_electronic_permittivity": 7.64}, "ground_state": {"method": "r²SCAN", "program": "dft", "energy_above_hull_meV_per_atom": 22, "magnetic_order": "none"}, "notes_on_the_results": {"notes": ["In r²SCAN the least direct gap is only 0.65 eV, under our limit of 0.7 eV, below which a response of third order depends strongly on the gap, and may not be converged. So the lines' areas are unsettled, and nothing that rests on them counts as a value.", "Its lines under 50 cm⁻¹ aren't counted among the strongest, in the shares or in the efficiencies. They lie close to the laser's own line, and their areas go nearly as the inverse square of an unsure frequency. As calculated, and in percent of the strongest line above 50 cm⁻¹, the area is under 1 at 40 cm⁻¹.", "By the unsettled areas, the line of largest area above 50 cm⁻¹, at 326 cm⁻¹ and of symmetry A1, has an efficiency of 2717 × 10⁻⁹ per cm and steradian, and 24% of the area of all the transverse lines above 50 cm⁻¹. Together, they have 11415 × 10⁻⁹ per cm and steradian.", "The line at 342 cm⁻¹ is 80% as strong as the strongest, so a small error could make them change places.", "In the vibration at 326 cm⁻¹, with the largest move of an atom taken as 0.1 Å, the first-order changes of length include −0.06 to +0.10 Å for In–S (2.50 to 2.75 Å long, and changing most at 2.50), −0.07 to −0.02 Å for Ag–S (2.51 to 2.53 Å long, and changing most at 2.51) and −0.05 to 0.00 Å for Bi–S (2.70 to 2.88 Å long, and changing most at 2.88).", "For the three strongest lines above 50 cm⁻¹ by the unsettled areas, the sites with at least 15% of the kinetic energy are: S3 (69%) in the A1 line at 326 cm⁻¹; S4 (58%) and S1 (27%) in the A1 line at 342 cm⁻¹; In2 (73%) in the A1 line at 171 cm⁻¹. An element's sites are numbered in the structure's order.", "With a least direct gap of only 0.65 eV in r²SCAN, the Raman strengths are rough, and in our test a gap of 1.2 eV gave ZnO the wrong strongest line. They grow fast as a gap narrows, so any error in the gap shows in them, and a laser of 2.33 eV that is near the real gap, or above it, gives other strengths, by resonance.", "A separate calculation of its harmonic spectrum, by frozen waves, found no imaginary mode at its own wavevectors."]}, "run_times": {"this_property": ["r²SCAN DFPT Γ-point phonons, permittivity and Born charges with their ground state (14 atoms, 5×5×5 k-mesh, 7×7×7 k-mesh for the density and further k-points of its own for the field's response): 4.2 min on 16 vCPUs (Intel Xeon).", "r²SCAN DFPT Raman tensors and χ⁽²⁾ with their ground state (14 atoms, 3×3×3 k-mesh, 8×8×8 k-mesh for the density and further k-points of its own for the field's response): 13 min on 16 vCPUs (Intel Xeon).", "Together these used 4.6 vCPU-hours."]}}